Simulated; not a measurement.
{"formula": "Ca2Pt6Ge", "space_group": "C2/m", "property": "electric field gradients and quadrupole couplings", "method": {"name": "r²SCAN", "program": "dft", "known_error": "These runs use's own PAW data, which differ from the ground state's."}, "notes": ["The gradients are for atoms at rest. Vzz is the tensor's principal value of largest size. A coupling is the size of eQVzz/h, for the isotope's tabulated quadrupole moment Q (Stone, IAEA, INDC(NDS)-0833, 2021). A site's number counts its element's sites in the structure's order.", "Spin–orbit coupling is left out, which can move the gradients at and beside Pt. In our tests it moved some heavy elements' by next to nothing, and Bi's in Bi₂Se₃ by over half."], "caution": "Some of these results are doubtful; see the notes after them.", "structure": {"cell": {"a": 9.606, "b": 5.561, "c": 6.259, "beta": 103.95}, "sites": [["Ca", "4i", 0.356, 0, 0.139], ["Pt", "4i", 0.1157, 0, 0.6877], ["Pt", "8j", 0.1375, 0.2569, 0.3109], ["Ge", "2a", 0, 0, 0]], "relaxed_in": "r²SCAN", "starting_structure": "a calculated one from the Alexandria database"}, "values": {"sites": {"Ca": {"Vzz_1e21_V_per_m2": 0.88, "asymmetry": 0.07, "isotope": "43Ca", "quadrupole_coupling_size_MHz": 0.869, "highest_NQR_line_MHz": 0.186}, "Pt1": {"Vzz_1e21_V_per_m2": 14.2, "asymmetry": 0.97}, "Pt2": {"Vzz_1e21_V_per_m2": -21.7, "asymmetry": 0.6, "Vzz_axis": "at 57° to its shortest bond (to Ge)"}, "Ge": {"Vzz_1e21_V_per_m2": -8.85, "asymmetry": 0.21, "isotope": "73Ge", "quadrupole_coupling_size_MHz": 42.0, "highest_NQR_line_MHz": 6.97}}}, "ground_state": {"method": "r²SCAN", "program": "dft", "energy_above_hull_meV_per_atom": 19, "magnetic_order": "none"}, "notes_on_the_results": {"notes": ["By Löwdin's projections in the DFT code, Pt1's d orbitals hold 9.03 electrons, and dxy + dx²−y² − (dxz + dyz)/2 − dz² is −0.12, with z along the axis of Vzz; Pt2's d orbitals hold 9.06 electrons, and dxy + dx²−y² − (dxz + dyz)/2 − dz² is +0.12, with z along the axis of Vzz. These counts move charge from anions to cations, so they compare only between sites with like neighbours, and to about 0.03 electron. A positive imbalance makes Vzz more positive, but uneven p orbitals, which aren't counted, often outweigh it.", "The gradient at Pt1 and Pt2 is what is left of large parts that cancel.", "At Ca and Ge, a coarser mesh of k-points may change the gradient by up to a quarter, or by 0.04 × 10²¹ V/m² where it is small.", "We haven't compared a gradient at Pt1 and Pt2 with measurement, so the known error doesn't cover it.", "Where the asymmetry is near 1, Vzz's sign and axis say little."]}, "run_times": {"this_property": ["r²SCAN single point with electric field gradients (9 atoms, 2,475 k-points): 60 s on 16 vCPUs (Intel Xeon).", "r²SCAN single point with electric field gradients on a coarser k-mesh as a check (9 atoms, 1,280 k-points): 1.7 min on 4 vCPUs (Intel Xeon).", "r²SCAN single point (9 atoms, 540 k-points): 13 s on 16 vCPUs (AMD EPYC).", "Together these used 26 vCPU-minutes."]}}